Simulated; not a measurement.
{"formula": "Ag2MgSnTe4", "space_group": "I-42m", "property": "electric field gradients and quadrupole couplings", "method": {"name": "r²SCAN+rVV10", "program": "dft", "known_error": "In our tests on 74 crystals, 83 quadrupole couplings of various elements lay typically 10% from the measured ones, and within 25% four times in five, though small ones can be far off."}, "notes": ["The gradients are for atoms at rest. Vzz is the tensor's principal value of largest size. A coupling is the size of eQVzz/h, for the isotope's tabulated quadrupole moment Q (Stone, IAEA, INDC(NDS)-0833, 2021).", "Spin–orbit coupling is left out, which can move the gradients at and beside Sn and Te. In our tests it moved some heavy elements' by next to nothing, and Bi's in Bi₂Se₃ by over half.", "The remaining notes are on the crystal's structure and ground state.", "The ground state's two gaps alone don't show whether spin–orbit coupling has inverted the bands.", "r²SCAN+rVV10 puts Cu's and Ag's filled d levels too high, so such a compound's gap is typically 0.6 to 1.1 eV too narrow, and can close.", "With spin–orbit coupling a gap in r²SCAN+rVV10 is usually too narrow, unless the bands are inverted, so it needn't be nearer the real one than the gap without."], "caution": "The crystal's structure or ground state is in some doubt; see the notes after the results.", "values": {"sites": {"Ag": {"Vzz_1e21_V_per_m2": -1.66, "asymmetry": 0.0}, "Mg": {"Vzz_1e21_V_per_m2": 0.34, "asymmetry": 0.0, "Vzz_axis": "along c", "isotope": "25Mg", "quadrupole_coupling_size_MHz": 1.62, "highest_NQR_line_MHz": 0.485}, "Sn": {"Vzz_1e21_V_per_m2": 1.18, "asymmetry": 0.0}, "Te": {"Vzz_1e21_V_per_m2": 44.9, "asymmetry": 0.1}}}, "structure": {"cell": {"a": 6.396, "c": 12.93}, "sites": [["Ag", "4d", 0, 0.5, 0.25], ["Mg", "2a", 0, 0, 0], ["Sn", "2b", 0, 0, 0.5], ["Te", "8i", 0.2478, 0.2478, 0.3726]], "relaxed_in": "r²SCAN+rVV10", "starting_structure": "a calculated one, made by putting other elements into a structure from the Materials Project or the Crystallography Open Database and relaxing it with the learned potential PET-OMat"}, "ground_state": {"method": "r²SCAN+rVV10", "program": "dft", "energy_above_hull_meV_per_atom": 42, "magnetic_order": "none"}, "notes_on_the_results": {"notes": ["The remaining notes are on the crystal's structure and ground state.", "Another structure of this formula, one from Alexandria in space group I-4, lies 8 meV per atom below the crystal."]}, "run_times": {"this_property": ["r²SCAN+rVV10 single point with electric field gradients (8 atoms, 147 k-points): 26 s on 4 vCPUs (AMD EPYC)."]}}